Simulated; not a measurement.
{"formula": "Ni3Al", "space_group": "Pm-3m", "property": "the elastic constants, and the bulk, shear and Young's moduli", "method": {"name": "small strains, starting from the crystal as relaxed in PBE+D3", "program": "our DFT code", "run_in": "PBE+D3", "as_run": ["Our DFT code strained the relaxed crystal, in PBE+D3."], "in_general": "The cell is strained slightly along each independent direction, its atoms are relaxed, and the elastic constants are read from the stresses, in the ground state's own method and magnetic order. The moduli are Hill's means for a dense polycrystal at 0 K. They say how a perfect crystal gives at first, and nothing of when it yields or breaks. Our DFT code, VASP or ABINIT gives the forces and stresses, and our own scripts fit the constants to them. Outside our DFT code they also relax the atoms, and they correct VASP's stress for its cutoff."}, "notes": ["Our DFT code strained the relaxed crystal, in PBE+D3."], "values": {"bulk_modulus_in_GPa": 200, "shear_modulus_in_GPa": 98, "Young's_modulus_in_GPa": 252}, "structure": {"cell": {"a": 3.524}, "sites": [["Ni", "3c", 0, 0.5, 0.5], ["Al", "1a", 0, 0, 0]], "relaxed_in": "PBE+D3", "starting_structure": "a calculated one from the Materials Project"}, "notes_on_the_results": {"notes": ["Elastic constants in GPa (atoms relaxed under strains of about 2%): C₁₁ = 270, C₁₂ = 165, C₄₄ = 149.", "A polycrystal, by Hill's mean: bulk modulus 200 GPa, shear modulus 97.8 GPa, Young's modulus 252 GPa, Poisson's ratio 0.29."]}, "run_times": {"this_calculation": ["Our DFT code, PBE+D3 relaxation in a fixed cell for the elastic constants, 3 runs (4 atoms, 21×21×21 k-mesh, spin-polarised, 1 step): 9 to 41 s each on 16 vCPUs (Intel Xeon), summing to 79 s."]}}